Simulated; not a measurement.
{"formula": "Ba2Ga3Bi2", "space_group": "C2/m", "property": "relaxed structure and formation energy", "method": {"name": "r²SCAN+rVV10", "program": "dft"}, "notes": ["A learned potential took the relaxation's first steps, and DFT finished it. No distortion of lower symmetry was looked for, except any that an order of spins or orbitals brings, so the crystal may be unstable against one.", "The values with spin–orbit coupling rest on a further run, with no atom moved. All the others leave it out.", "The hull is built from a list of measured and predicted phases of these elements, in the same method. Most of those were relaxed by a learned potential and then loosely by DFT, which in a few left the potential's cell as it was.", "Without spin–orbit coupling, which lowers free atoms of Tl, Pb, Bi and Po, the cohesive energy is too high.", "The states at the Fermi level are averaged over about 0.1 eV.", "A label such as Ga1 counts that element's sites, in the structure's order.", "The formation energy is relative to bcc Ba, α-Ga and rhombohedral Bi.", "Our list of phases has no other structure of this formula, so none was compared."], "structure": {"cell": {"a": 12.985, "b": 4.718, "c": 7.115, "beta": 93.03}, "sites": [["Ba", "4i", 0.3539, 0, 0.2821], ["Ga", "2a", 0, 0, 0], ["Ga", "4i", 0.0507, 0, 0.3516], ["Bi", "4i", 0.3564, 0, 0.7866]], "relaxed_in": "r²SCAN+rVV10", "before_relaxation": {"source": "a calculated one from the Alexandria database", "space_group": "C2/m", "cell": {"a": 13.361, "b": 4.657, "c": 7.367, "beta": 91.07}, "sites": [["Ba", "4i", 0.356, 0, 0.2824], ["Ga", "2a", 0, 0, 0], ["Ga", "4i", 0.046, 0, 0.3491], ["Bi", "4i", 0.3533, 0, 0.7899]]}}, "values": {"formation_energy_eV_per_atom": -0.622, "energy_above_hull_meV_per_atom": 88, "cohesive_energy_eV_per_atom": 3.29, "band_gap_eV": 0.0, "states_at_fermi_level_per_eV_per_atom": 0.32, "unenhanced_sommerfeld_coefficient_mJ_per_K2_per_mol_of_atoms": 0.76, "density_g_per_cm3": 6.88, "volume_Å3_per_atom": 31.09, "magnetic_order": "none", "formation_energy_with_spin_orbit_eV_per_atom": -0.614, "band_gap_with_spin_orbit_eV": 0.0, "states_at_fermi_level_with_spin_orbit_per_eV_per_atom": 0.35, "dimensions_of_bonding": 3, "is_polar": false, "nearest_neighbours_Å": {"Ga–Ga": 2.55, "Ga–Bi": 2.85, "Ba–Ga": 3.49}, "neighbours": {"Ba": "7 Ga at 3.49 to 3.99 Å and 5 Bi at 3.53 to 3.82 Å", "Ga1": "2 Ga at 2.55 Å (180° apart), 4 Bi at 3.32 Å and 4 Ba at 3.69 Å", "Ga2": "2 Ga at 2.55 Å (134° apart), 2 Bi at 2.85 Å and 5 Ba (2 at 3.49, 2 at 3.68 and 1 at 3.99 Å)", "Bi": "4 Ga (2 at 2.85 and 2 at 3.32 Å, the nearest two 112° apart) and 5 Ba at 3.53 to 3.82 Å"}, "lowest_mixture_of_other_formulas": [{"formula": "BaGa4", "space_group": "I4/mmm", "share_of_atoms": 0.536, "formation_energy_eV_per_atom": -0.527, "structure_is_from": "the Materials Project"}, {"formula": "Ba2Bi3", "space_group": "Immm", "share_of_atoms": 0.357, "formation_energy_eV_per_atom": -0.952, "structure_is_from": "the Materials Project"}, {"formula": "BaBi2", "space_group": "P2_1/m", "share_of_atoms": 0.107, "formation_energy_eV_per_atom": -0.817, "structure_is_by_analogy": true}], "energy_above_that_mixture_meV_per_atom": 88}, "notes_on_the_results": {"notes": ["No moments survive from a start with parallel spins."], "on_the_method": {"known_error": "On compounds with a large volume per atom in our tests, it missed measured formation enthalpies by 0.06 eV per atom and volumes by 1.7% on average. Its competing phases and elements may have used any of our builds. Put on one zero, their energies agreed within 0.13 meV per atom in nine of ten, but about one magnetic run in fifty ended in another state."}}, "run_times": {"relaxation_and_ground_state": ["The learned potential PET-MAD, first guess at the structure, which DFT may not use (7 atoms): 10 s on 4 vCPUs (Intel Xeon).", "r²SCAN+rVV10 single point, 2 runs (7 atoms): 10 s (162 k-points, light settings) and 13 s (50 k-points, spin-polarised) on 4 vCPUs (AMD EPYC).", "r²SCAN+rVV10 single point, 2 runs (7 atoms): 9 s (162 k-points, spin-polarised, light settings) and 11 s (480 k-points) on 16 vCPUs (AMD EPYC).", "r²SCAN+rVV10 relaxation, 2 runs (7 atoms): 21 s (192 k-points, 12 steps) and 26 s (480 k-points, 8 steps) on 16 vCPUs (AMD EPYC).", "r²SCAN+rVV10 single point with band energies (7 atoms, 225 k-points, bands at 316 k-points): 13 s on 16 vCPUs (AMD EPYC).", "r²SCAN+rVV10 single point with density of states (7 atoms, 80 k-points, 640-point k-mesh for the density of states): 13 s on 16 vCPUs (AMD EPYC).", "r²SCAN+rVV10+SOC single point with density of states (7 atoms, 80 k-points, 640-point k-mesh for the density of states): 21 s on 16 vCPUs (AMD EPYC).", "Together these used 33 vCPU-minutes."]}}